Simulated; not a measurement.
{"formula": "EuRhTeO6", "space_group": "P-31c", "property": "electric field gradients and quadrupole couplings", "method": {"name": "r²SCAN", "program": "dft", "known_error": "In our tests on 74 crystals, none a known magnet or with a U, 83 quadrupole couplings lay typically 10% from the measured ones, but small ones can be far off, and in four salts with nearly degenerate d orbitals Fe's Mössbauer splittings were mostly 1.6 to 3 times too large."}, "notes": ["The gradients are for atoms at rest. Vzz is the tensor's principal value of largest size. A coupling is the size of eQVzz/h, for the isotope's tabulated quadrupole moment Q (Stone, IAEA, INDC(NDS)-0833, 2021).", "Spin–orbit coupling is left out, which can move the gradients at and beside Eu and Te. In our tests it moved some heavy elements' by next to nothing, and Bi's in Bi₂Se₃ by over half.", "The remaining notes are on the crystal's structure and ground state.", "r²SCAN can make the volume of a compound of divalent Eu 5% too small. It also binds trivalent Eu too weakly, by about 0.6 eV for each Eu atom beyond its usual error, in our test against measurement.", "r²SCAN can choose the wrong magnetic order in a metal."], "caution": "Some of these results are doubtful; see the notes after them.", "values": {"sites": {"Eu": {"Vzz_1e21_V_per_m2": null}, "Rh": {"Vzz_1e21_V_per_m2": -3.01, "asymmetry": 0.32}, "Te": {"Vzz_1e21_V_per_m2": 5.31, "asymmetry": 0.02}, "O": {"Vzz_1e21_V_per_m2": -10.9, "asymmetry": 0.72, "isotope": "17O", "quadrupole_coupling_size_MHz": 6.75, "highest_NQR_line_MHz": 1.87}}}, "structure": {"cell": {"a": 5.205, "c": 10.087}, "sites": [["Eu", "2b", 0, 0, 0], ["Rh", "2c", "1/3", "2/3", 0.25], ["Te", "2d", "2/3", "1/3", 0.25], ["O", "12i", 0.0116, 0.3696, 0.6429]], "relaxed_in": "r²SCAN", "starting_structure": "a guess, made by putting other elements into another crystal's structure, and relaxing or resizing it with learned potentials"}, "ground_state": {"method": "r²SCAN", "program": "dft", "energy_above_hull_meV_per_atom": 0, "magnetic_order": "ferromagnetic"}, "notes_on_the_results": {"notes": ["In 10²¹ V/m², Vzz comes out as −7.51 (asymmetry 0.63) at Eu. That isn't given as a value, since the f shell isn't half full, and this calculation can't be relied on for which of its orbitals are filled.", "By Löwdin's projections, O's p orbital along the axis of Vzz holds 1.84 electrons, and the two across it 1.57 each on average. These counts move charge from anions to cations, so they compare only between sites with like neighbours, and to about 0.03 electron. In our tests such counts followed large changes of a gradient, but not always those of about 10%.", "At Rh and Te, a coarser mesh of k-points may change the gradient by up to a quarter, or by 0.04 × 10²¹ V/m² where it is small.", "The gradients are those of the magnetic state, whose order, uneven filling of the orbitals or slight distortion can give a site a gradient or an asymmetry that the structure's symmetry forbids. Where it makes a site's atoms differ, the largest is given. Vzz runs from −10.9 to −10.3 at O. An NQR line leaves out the hyperfine field of that order, which would split it.", "The remaining notes are on the crystal's structure and ground state.", "Its Eu has a moment of about 6 μB, which marks it as trivalent, or nearly so. The real trivalent ion has no moment in its ground state, since its orbital moment, which is left out here, cancels its spin. r²SCAN also puts its one empty majority-spin 4f level at or just above the Fermi level, which closes any real gap or makes it far too narrow.", "A distortion to a lower symmetry strains the crystal by up to 0.4%, which is averaged out in the structure that is given.", "r²SCAN puts europium's filled 4f states too high, which often closes a gap, and then makes its magnetic order unreliable. In that functional the crystal's electrons nearly fill whole bands, so the real one may well be a semiconductor."]}, "run_times": {"this_property": ["r²SCAN single point with electric field gradients (18 atoms, 768 k-points, spin-polarised): 10 min on 32 vCPUs (Intel Xeon).", "r²SCAN single point with electric field gradients (18 atoms, 360 k-points, spin-polarised): 12 min on 16 vCPUs (Intel Xeon).", "r²SCAN single point (18 atoms, 360 k-points, spin-polarised): 11 min on 16 vCPUs (Intel Xeon).", "Together these used 12 vCPU-hours."]}}